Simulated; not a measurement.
{"formula": "GeAs2O4", "space_group": "P2_1/c", "property": "spin–orbit splittings at the band edges", "method": {"name": "r²SCAN with spin–orbit coupling", "program": "dft", "known_error": "In our tests on 11 semiconductors with no atom heavier than tellurium, r²SCAN's split-off energies were typically 5% under the measured ones (in Carrier and Wei, arXiv:cond-mat/0403409), while its gaps are usually too narrow, and its spin splittings have had only one test against measurement (Sakano et al., arXiv:1205.3005)."}, "notes": ["The bands, and so the gap, were made self-consistent with spin–orbit coupling, with no atom moved.", "The crystal has an inversion, which with time reversal keeps every level twofold, so no band's spins are split.", "Coordinates of k are in the reciprocal axes of the conventional cell.", "The remaining notes are on the crystal's structure and ground state.", "The gap in r²SCAN is typically 20 to 30% too narrow, by our tests."], "values": {"r²SCAN_gap_without_the_coupling_eV": 3.28, "r²SCAN_gap_with_the_coupling_eV": 3.27, "valence_top_at": "near k = (0.42, 0, 0)", "conduction_bottom_at": "zone-boundary point k = (0, 0.5, 0.5)", "valence_spin_splitting_meV": 0, "valence_spin_splitting_coefficient_α_eV_Å": 0, "conduction_spin_splitting_meV": 0, "conduction_spin_splitting_coefficient_α_eV_Å": 0}, "structure": {"cell": {"a": 6.948, "b": 11.802, "c": 5.835, "beta": 110.27}, "sites": [["Ge", "4e", 0.0034, 0.1766, 0.4376], ["As", "4e", 0.2713, 0.5867, 0.7144], ["As", "4e", 0.3775, 0.1403, -0.0005], ["O", "4e", 0.1661, 0.703, 0.5212], ["O", "4e", 0.1737, 0.2269, 0.8097], ["O", "4e", 0.2173, 0.0172, 0.972], ["O", "4e", 0.4613, 0.1056, 0.7471]], "relaxed_in": "r²SCAN", "starting_structure": "a guess, made by putting other elements into another crystal's structure, and relaxing or resizing it with learned potentials"}, "ground_state": {"method": "r²SCAN", "program": "dft", "energy_above_hull_meV_per_atom": 147, "magnetic_order": "none"}, "notes_on_the_results": {"notes": ["Without the coupling, neither edge is a threefold level that lies clear of the other bands, so no split-off energy is given."]}, "run_times": {"this_property": ["r²SCAN+SOC single point with band energies (28 atoms, 24 k-points, with a search for the band edges over many further k-points): 28 s on 16 vCPUs (AMD EPYC)."]}}